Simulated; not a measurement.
{"formula": "Ta3B4", "space_group": "Immm", "property": "core-level shift in X-ray photoemission", "of": {"line": "B 1s", "reference": "ZrB₂, in space group 191"}, "method": {"name": "r²SCAN without spin–orbit coupling, with a core electron lifted to the Fermi level on one atom in a supercell of 63 atoms, and the valence electrons relaxed (ΔSCF). Our own script subtracts the reference crystal's result", "program": "VASP 6.6.1", "known_error": "In our tests on 43 lines of metals it missed the measured shifts by 0.3 eV on average, and Pd's and Pt's in intermetallics were about 0.6 too high."}, "notes": ["The sites of B are numbered as the structure lists them, and a value without a site is the mean over its atoms.", "A positive shift is a higher binding energy than the reference's. The initial-state part is from the level's depth in the ground state, and the screening part is positive where the hole is screened less well than in the reference. Satellites, vibrations and surfaces are left out.", "The level's depth is from the crystal's own cell, and the screening part from two runs of the supercell with the same settings, with the hole and without. There the hole's atom is a species of its own, and the others may have softer PAW files.", "The reference was calculated at its measured structure."], "structure": {"cell": {"a": 3.134, "b": 3.285, "c": 14.01}, "sites": [["Ta", "2a", 0, 0, 0], ["Ta", "4j", 0.5, 0, 0.1852], ["B", "4i", 0, 0, 0.4358], ["B", "4j", 0.5, 0, 0.3666]], "relaxed_in": "r²SCAN", "starting_structure": "a calculated one from the Materials Project"}, "values": {"binding_energy_from_the_fermi_level_eV": 188.59, "binding_energy_shift_eV": 0.69, "initial_state_part_eV": 0.79, "screening_part_eV": -0.09, "binding_energy_from_the_fermi_level_by_site_eV": {"B1": 188.71, "B2": 188.48}, "binding_energy_shift_by_site_eV": {"B1": 0.81, "B2": 0.58}, "initial_state_part_by_site_eV": {"B1": 0.88, "B2": 0.7}, "screening_part_by_site_eV": {"B1": -0.07, "B2": -0.12}, "counted_from": "the Fermi level", "reference_counted_from": "the Fermi level"}, "ground_state": {"method": "r²SCAN", "program": "our DFT code", "energy_above_hull_meV_per_atom": 0, "magnetic_order": "none"}, "run_times": {"this_property": ["VASP, r²SCAN ground state with its core levels, 2 runs: 29 s (3 atoms, 8,379 k-points) and 3.0 min (7 atoms, 1,296 k-points) on 16 vCPUs.", "VASP, r²SCAN ΔSCF core-level binding energy from a ground state and a core-hole run, 3 runs (48 k-points): from 6.4 min (63 atoms) to 12 min (81 atoms) on 16 vCPUs, summing to 27 min.", "Together these used 8.1 vCPU-hours.", "Its runs, timed or not, include those on its reference."]}}